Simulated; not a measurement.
{"formula": "AlTi3N4", "space_group": "Pm-3m", "property": "surface energy and work function", "of": {"face": "(1 1 0)", "termination": "half a plane of Ti2N2, with AlTiN2 at 1.49 Å beneath it as cut"}, "method": {"name": "r²SCAN on a slab", "program": "dft", "known_error": "In our r²SCAN tests, work functions were 0.2 eV too low on average and up to 0.7 (37 faces of 16 crystals), and five elements' mean surface energies within 21% of measurement; compounds' are untested."}, "notes": ["The surface stress is rough: in our test on one face of a metal, it went from 0.8 to 1.9 N/m with the mesh and the thickness.", "The cut leaves half of one plane on each side, and a face that ends in a whole plane can have very different values.", "The cut breaks 32.0 Ti–Ti (2.97 Å), 24.0 Al–Ti (2.97 Å), 24.0 Ti–N (2.10 Å) and 8.0 Al–N (2.10 Å) bonds per nm², for the two new faces together.", "The slab is bare and stoichiometric. A learned potential (PET-OMat) chose its cut and starting positions, from which r²SCAN relaxed it. A reconstruction may have been missed, and no other thickness was tried."], "structure": {"cell": {"a": 4.201}, "sites": [["Al", "1a", 0, 0, 0], ["Ti", "3c", 0, 0.5, 0.5], ["N", "1b", 0.5, 0.5, 0.5], ["N", "3d", 0.5, 0, 0]], "relaxed_in": "r²SCAN", "starting_structure": "an ordered model of a disordered alloy, made by putting other elements into a structure from the Materials Project or the Crystallography Open Database and relaxing it with the learned potential PET-OMat", "slab": {"atoms": 32, "thickness_A": 11.9, "surface_cell": {"a": 4.2, "b": 5.94, "gamma": 90.0}}}, "values": {"surface_energy_J_per_m2": 2.23, "work_function_eV": 2.44, "tensile_surface_stress_averaged_over_directions_N_per_m": 2.1, "outer_atoms_move_out_from_slab_middle_A": {"Ti": -0.25, "N": -0.12}}, "ground_state": {"method": "r²SCAN", "program": "dft", "energy_above_hull_meV_per_atom": 169, "magnetic_order": "none"}, "run_times": {"this_property": ["The learned potential PET-OMat, first guess at the structure, which DFT may not use (8 atoms): 10 s on 4 vCPUs (AMD EPYC).", "The learned potential PET-OMat, screening and relaxations of candidate slabs, 3 runs (at most 112 atoms): from 30 s to 67 s (both of those: 1 face) on 16 vCPUs, summing to 2.5 min.", "r²SCAN relaxation in a fixed cell, 4 runs (cell with vacuum): from 15 s (24 atoms, 81 k-points, 5 steps) to 88 s (48 atoms, 36 k-points, 7 steps) on 16 vCPUs (AMD EPYC), summing to 3.5 min.", "r²SCAN single point, 4 runs (cell with vacuum): from 8 s (24 atoms, 169 k-points) to 63 s (48 atoms, 78 k-points) on 16 vCPUs (AMD EPYC), summing to 2.8 min.", "r²SCAN single point, 3 runs (8 atoms): from 15 s (2,704 k-points) to 36 s (2,860 k-points) on 4 vCPUs (AMD EPYC), summing to 83 s.", "Together these used 2.4 vCPU-hours.", "These runs were for 4 cuts of its faces together."]}}